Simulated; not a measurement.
{"formula": "Li2PtH2", "space_group": "Immm", "property": "orbital make-up of the electronic states", "method": {"name": "r²SCAN, with Löwdin's projections of the states", "program": "our DFT code", "known_error": "In our tests on 61 crystals, our DFT code and VASP agreed within 0.05 eV on a centre and 1 point on a share nine times in ten, but another choice of orbitals often changes a share by 10 to 60% of itself, and typically moves a centre by 0.1 eV, or by 0.3 for an early metal's d and 0.7 for a metal's p."}, "notes": ["Our DFT code projects the states on free atoms' orbitals, made orthogonal by Löwdin's method, and our own script averages over energy, so counts and shares are approximate.", "A shell's centre is the mean energy of the middle 80% of its filled states, over all its element's atoms, and its marks are the means around their 10% and 90% points. Its count includes its share of the bonds, so a formally empty shell has one too.", "Energies are from the Fermi level, and states are counted down to −12 eV. A shell may have gaps between its marks, so its centre is a mean and needn't be a level. Weight in a distant band can pull a mark far out, and the centre too.", "Densities of states are of both spins, and are converged to about 5%, except beside narrow peaks and in dips. Those at the Fermi level are averaged over about 0.1 eV, so beside a steep edge they take in its tail.", "These states are calculated without spin–orbit coupling, which would split Pt 5d."], "caution": "Some of these results are doubtful; see the notes after them.", "values": {"filled_shells": {"Pt 5d": {"electrons_per_atom": 9.2, "centre_eV": -3.51, "lower_mark_eV": -5.6, "upper_mark_eV": -2.1}, "H 1s": {"electrons_per_atom": 1.3, "centre_eV": -5.86, "lower_mark_eV": -8.4, "upper_mark_eV": -3.5}}, "states_at_the_fermi_level_per_eV_per_atom": 0.069, "mean_states_per_eV_per_atom_in_ranges_from_the_fermi_level": {"−1.5 to 0 eV": 0.099, "−0.3 to 0 eV": 0.069, "0 to 0.3 eV": 0.068, "0 to 1.5 eV": 0.12}, "shares_at_the_fermi_level_percent": {"Pt 5d": 33, "H 1s": 6, "the rest": 61}, "states_at_the_fermi_level_per_eV_per_atom_of_its_element": {"Pt 5d": 0.11, "H 1s": 0.01}}, "structure": {"cell": {"a": 3.02, "b": 3.241, "c": 10.052}, "sites": [["Li", "4i", 0, 0, 0.3619], ["Pt", "2a", 0, 0, 0], ["H", "4i", 0, 0, 0.1641]], "relaxed_in": "r²SCAN", "starting_structure": "a calculated one from the Materials Project"}, "ground_state": {"method": "r²SCAN", "program": "our DFT code", "energy_above_hull_meV_per_atom": 0, "magnetic_order": "none"}, "notes_on_the_results": {"notes": ["Within 1.5 eV of the Fermi level the density of states, per eV and atom and averaged over about 0.1 eV, is highest (0.16) at the upper end of that range. Within 1.5 eV of the Fermi level it is lowest (0.066) at +0.15 eV.", "The rest of the states lies in shells that aren't named, such as most elements' outer s, or in no orbital, as between the atoms. At the Fermi level it is so large that the named shells are a poor description. Most metals' empty p shells aren't projected on, so their neighbours' counts and shares take in part of that weight."]}, "run_times": {"this_property": ["Our DFT code, r²SCAN single point with density of states (5 atoms, 12×12×12 k-mesh, 23×23×23 k-mesh for the density of states): 11 s on 16 vCPUs (AMD EPYC)."]}}